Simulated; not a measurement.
{"formula": "Nb6Co7", "space_group": "R-3m", "property": "orbital make-up of the electronic states", "method": {"name": "r²SCAN, with Löwdin's projections of the states", "program": "our DFT code", "known_error": "In our tests on 61 crystals, our DFT code and VASP agreed within 0.05 eV on a centre and 1 point on a share nine times in ten, but another choice of orbitals often changes a share by 10 to 60% of itself, and typically moves a centre by 0.1 eV, or by 0.3 for an early metal's d and 0.7 for a metal's p."}, "notes": ["Our DFT code projects the states on free atoms' orbitals, made orthogonal by Löwdin's method, and our own script averages over energy, so counts and shares are approximate.", "A shell's centre is the mean energy of the middle 80% of its filled states, over all its element's atoms, and its marks are the means around their 10% and 90% points. Its count includes its share of the bonds, so a formally empty shell has one too.", "Energies are from the Fermi level, and states are counted down to −12 eV, or −17 for Nb 4d. A shell may have gaps between its marks, so its centre is a mean and needn't be a level. Weight in a distant band can pull a mark far out, and the centre too.", "Densities of states are of both spins, and are converged to about 5%, except beside narrow peaks and in dips. Those at the Fermi level are averaged over about 0.1 eV, so beside a steep edge they take in its tail.", "The rest of the states lies in shells that aren't named, such as most elements' outer s, or in no orbital, as between the atoms. Most metals' empty p shells aren't projected on, so their neighbours' counts and shares take in part of that weight.", "The remaining notes are on the crystal's structure and ground state.", "r²SCAN puts the magnetic metals Cr, Fe and Co too low in energy beside many of their compounds, so one that has been made can seem unstable, most of all where that element is among its competing phases.", "r²SCAN can give a metal moments that are too large, or that the real one lacks, and can choose the wrong order."], "caution": "The crystal's structure or ground state is in some doubt; see the notes after the results.", "values": {"filled_shells": {"Nb 4d": {"electrons_per_atom": 4.3, "centre_eV": -2.33, "lower_mark_eV": -4.6, "upper_mark_eV": -0.5}, "Co 3d": {"electrons_per_atom": 7.7, "centre_eV": -2.61, "lower_mark_eV": -4.3, "upper_mark_eV": -0.8}}, "states_at_the_fermi_level_per_eV_per_atom": 0.88, "mean_states_per_eV_per_atom_in_ranges_from_the_fermi_level": {"−1.5 to 0 eV": 1.07, "−0.3 to 0 eV": 0.93, "0 to 0.3 eV": 0.98, "0 to 1.5 eV": 1.03}, "shares_at_the_fermi_level_percent": {"Nb 4d": 47, "Co 3d": 44, "the rest": 9}, "states_at_the_fermi_level_per_eV_per_atom_of_its_element": {"Nb 4d": 0.9, "Co 3d": 0.73}}, "structure": {"cell": {"a": 4.857, "c": 26.46}, "sites": [["Nb", "6c", 0, 0, 0.1685], ["Nb", "6c", 0, 0, 0.3478], ["Nb", "6c", 0, 0, 0.451], ["Co", "3a", 0, 0, 0], ["Co", "18h", 0.1681, 0.8319, 0.925]], "relaxed_in": "r²SCAN", "starting_structure": "a calculated one from the Materials Project"}, "ground_state": {"method": "r²SCAN", "program": "our DFT code", "energy_above_hull_meV_per_atom": 37, "magnetic_order": "antiferromagnetic", "kind_of_order_is_decided_in_this_method": false}, "notes_on_the_results": {"notes": ["Within 1.5 eV of the Fermi level the density of states, per eV and atom and averaged over about 0.1 eV, is highest (1.33) at −1.35 eV. Within 1.5 eV of the Fermi level it is lowest (0.70) at +1.25 eV.", "The remaining notes are on the crystal's structure and ground state.", "The magnetic order is undecided, since the lowest states are too close to rank with confidence."]}, "run_times": {"this_property": ["Our DFT code, r²SCAN single point with density of states (26 atoms, 9×9×9 k-mesh, 16×16×16 k-mesh for the density of states, spin-polarised): 12 min on 16 vCPUs (AMD EPYC)."]}}